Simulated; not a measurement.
{"formula": "Cu2Ag3In4", "space_group": "C2/m", "property": "optical response and colour of a metal", "method": {"name": "r²SCAN", "program": "dft", "known_error": "In our tests on 21 metals, its reflectance near 633 nm missed the measured one by 4 percentage points in the median, but by 19 to 28 in copper, TiN and AuAl₂, and in an earlier test by 38 in VN."}, "notes": ["The spectrum is that of independent particles, without local fields or spin–orbit coupling. The free electrons' damping isn't calculated, but taken as 0.1 eV. The transitions between bands are smeared by 0.1 eV, and their lifetimes, which would smooth peaks and dips, are left out.", "A reflectance is a flat surface's at normal incidence, and the colour is that of its mirror reflection in daylight. They and ε are means over polarisations. The film is free-standing and has that mean ε, and the sunlight is AM1.5G. The sphere is far smaller than the wavelength, and a value for a range is a mean over photon energy.", "r²SCAN puts the filled d bands of Cu and Ag too high, so any transitions from them begin too low, in a true metal by some tenths of an eV.", "The lowest plasmon is taken as the first energy at which ε₁ rises through zero with an ε₂ under 2, or under 5 if that zero is sharp. The strongest peak of energy loss can lie far higher. Over 8 eV ε₁ often grazes zero, so the plasmon can be many eV wide, and another zero could have counted. Its energy hasn't been tested against measurement."], "structure": {"cell": {"a": 13.464, "b": 4.361, "c": 6.835, "beta": 118.07}, "sites": [["Cu", "4i", 0.3767, 0, 0.9816], ["Ag", "2a", 0, 0, 0], ["Ag", "4i", 0.0991, 0, 0.7046], ["In", "4i", 0.2415, 0, 0.1918], ["In", "4i", 0.4258, 0, 0.6418]], "relaxed_in": "r²SCAN", "starting_structure": "a calculated one from the Alexandria database"}, "values": {"unscreened_plasma_energy_of_free_electrons_eV": 6.47, "least_unscreened_plasma_energy_over_polarisations_eV": 5.56, "polarisation_of_plasmon_and_onset": "in the direction in which the crystal conducts best", "lowest_plasmon_eV": 10.58, "interband_onset_eV": null, "reflectance_percent": {"450 nm": 69, "550 nm": 73, "633 nm": 75, "650 nm": 75}, "permittivity_at_633_nm": {"ε1": -18, "ε2": 18}, "interband_ε2": {"0.5 eV": 80, "0.75 eV": 59, "1 eV": 50, "1.25 eV": 39, "1.5 eV": 29, "2 eV": 17, "3 eV": 8.6, "5 eV": 3.1}, "plasmonic_quality_−ε1/ε2_at_633_nm": 0.99, "colour_CIELAB": {"L*": 88, "a*": 1, "b*": 3, "C*": 3}, "sunlight_absorbed_by_an_opaque_piece_percent": 23, "daylight_through_a_10_nm_film_percent": 23, "width_of_hyperbolic_range_eV": 0.0, "absorption_of_a_small_sphere_in_water_um2_per_um3": {"400 to 700 nm": 14, "700 to 1350 nm": 2.6}, "mean_interband_ε2_from_800_to_2500_nm": 49}, "ground_state": {"method": "r²SCAN", "program": "dft", "energy_above_hull_meV_per_atom": 93, "magnetic_order": "none"}, "notes_on_the_results": {"notes": ["The free electrons' plasma energy is 6.47 eV (7.1 along b, 6.7 along c and 5.6 perpendicular to the bc plane). The plasmon is given for light polarised in the direction in which the crystal conducts best. With the transitions between bands, the lowest plasmon lies at 10.58 eV, where that polarisation's ε₁ rises through zero and ε₂, with the free electrons' part, is 1.1.", "For light polarised in the direction in which the crystal conducts best, the ε₂ of the transitions between bands is already over 1 at 0.3 eV, the lowest energy that is looked at, so no onset is given. A clear window, in which it stays under 1 just above the plasmon, is looked for only where the plasmon lies under 5 eV.", "At 633 nm, depending on the polarisation, the reflectance runs from 72 to 80%, a contrast of 8 points.", "The absorption of a small sphere of it in water has no strong, clear peak between 0.5 and 5 eV, but rises to 170 μm² per μm³ by 5 eV. The sphere's plasmon needs ε₁ near −3.5 and a small ε₂."]}, "run_times": {"this_property": ["r²SCAN single point with independent-particle optics (9 atoms, 384 k-points, 128 bands, k·p interpolation between the k-points): 1.9 min on 16 vCPUs (Intel Xeon)."]}}